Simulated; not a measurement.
{"formula": "YMnS3", "space_group": "Pnma", "property": "Bader charges", "method": {"name": "r²SCAN, with Bader's analysis of the density", "program": "our DFT code", "known_error": "In our tests on over 100 crystals, our DFT code's and VASP's mean charges of an element differed by 0.01 e in the median, and by about 0.3 e at most, in perchlorates, where our DFT code's match a calculation with all the electrons."}, "notes": ["Sites are numbered by element in the order of the structure's list, and are given only where an element's atoms differ by 0.05 e or more.", "A Bader charge is not an oxidation state: in a salt it's usually smaller, and in an alloy it also counts how the atoms share the space.", "Our own script averages the atoms' charges, and gives any maximum of the density on a bond between two like atoms of a non-metal or metalloid to those atoms.", "Electrons between the atoms, as in an electride, count as an atom's unless the density has a maximum there.", "The remaining notes are on the crystal's structure and ground state.", "Without a U, r²SCAN can turn an insulating sulfide or selenide with moments into a metal, as r²SCAN did GaV₄S₈ in our tests, though most such metals had no gap in HSE06 either.", "r²SCAN can give a metal moments that are too large, or that the real one lacks, and can choose the wrong order."], "caution": "The crystal's structure or ground state is in some doubt; see the notes after the results.", "structure": {"cell": {"a": 7.717, "b": 3.794, "c": 12.698}, "sites": [["Y", "4c", 0.085, 0.25, 0.1686], ["Mn", "4c", 0.3463, 0.25, 0.9491], ["S", "4c", 0.2004, 0.25, 0.7881], ["S", "4c", 0.3465, 0.25, 0.5118], ["S", "4c", 0.4767, 0.25, 0.1138]], "relaxed_in": "r²SCAN", "starting_structure": "a calculated one from the Alexandria database"}, "values": {"mean_charges_e": {"Y": 2.03, "Mn": 1.32, "S": -1.12}, "charges_of_unlike_sites_e": {"S1": -1.17, "S2": -1.15, "S3": -1.04}, "mean_basin_volumes_Å3": {"Y": 14.3, "Mn": 9.9, "S": 22.9}}, "ground_state": {"method": "r²SCAN", "program": "our DFT code", "energy_above_hull_meV_per_atom": 82, "magnetic_order": "antiferromagnetic", "kind_of_order_is_decided_in_this_method": false}, "notes_on_the_results": {"notes": ["The remaining notes are on the crystal's structure and ground state.", "Another structure of this formula, one from Alexandria in space group Pnma too but with its atoms arranged differently, lies 67 meV per atom below the crystal.", "The magnetic order is undecided, since the lowest states are too close to rank with confidence.", "Against the structure on which the magnetic orders were first compared, the lowest one's relaxation shifts atoms by up to 0.05 Å."]}, "run_times": {"this_property": ["Our DFT code, r²SCAN single point with Bader charges (20 atoms, 264 k-points, spin-polarised): 77 s on 16 vCPUs (AMD EPYC)."]}}